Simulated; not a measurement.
{"formula": "GdFe3(BO3)4", "space_group": "R32", "property": "relaxed structure and ground state", "method": {"name": "LAK", "program": "VASP 6.6.1", "in_general": "The crystal is relaxed with density functional theory in VASP, a plane-wave PAW code, using LAK, a meta-GGA functional, with spin. DFT starts from a learned potential's guess (PET-MAD or PET-OMat) where that lies near the starting structure, and from the starting structure too where the guess goes far. A few collinear magnetic orders are tried wherever a moment survives, and the relaxation keeps the starting symmetry unless such an order lowers it. All this is at 0 K, for perfectly ordered crystals, without zero-point energy, spin–orbit coupling, a Hubbard U or long-range dispersion forces. VASP gives the energies, forces and stresses, and our own optimiser moves the atoms and the cell, with the stress corrected for the finite cutoff."}, "structure": {"cell": {"a": 9.61, "c": 7.674}, "sites": [["Gd", "3a", 0, 0, 0], ["Fe", "9d", 0.5489, 0, 0], ["B", "3b", 0, 0, 0.5], ["B", "9e", 0.4488, 0, 0.5], ["O", "9e", 0.592, 0, 0.5], ["O", "9e", 0.8564, 0, 0.5], ["O", "18f", 0.0237, 0.2116, 0.1831]], "relaxed_in": "LAK", "starting_structure": "a measured one from the Crystallography Open Database", "before_relaxation": {"space_group": "R32", "cell": {"a": 9.52, "c": 7.544}, "sites": [["Gd", "3a", 0, 0, 0], ["Fe", "9d", 0.5499, 0, 0], ["B", "3b", 0, 0, 0.5], ["B", "9e", 0.4474, 0, 0.5], ["O", "9e", 0.5913, 0, 0.5], ["O", "9e", 0.8558, 0, 0.5], ["O", "18f", 0.0254, 0.2125, 0.1824]]}}, "values": {"volume_Å3_per_atom": 10.23, "density_g_per_cm3": 4.55, "formation_energy_eV_per_atom": -2.474, "band_gap_eV": 2.23, "least_direct_gap_eV": 2.26, "magnetic_order": "antiferromagnetic", "net_spin_moment_μB_per_formula_unit": 0.0, "largest_atomic_spin_moment_μB": 6.95}, "measured": ["Measured at 297 K: a = 9.520 Å and c = 7.544 Å (Klimin et al., Acta Crystallographica B, 2005; COD 2100206). The relaxed volume is 3.7% larger. In the measured cell, the relaxed fractional coordinates put every atom within 0.02 Å of its measured place."], "notes_on_the_results": {"notes": ["Relaxed GdFe₃(BO₃)₄: space group R32, 20 atoms in the primitive cell, 10.23 Å³ per atom, 4.55 g/cm³", "Neighbours: Gd has 6 O at 2.39 Å [distorted GdO₆ trigonal prism; 6 more O at 3.18 Å]. Fe has 6 O (2 at 1.99, 2 at 2.04 and 2 at 2.06 Å) [FeO₆ octahedron, angles 77 to 101°]. B1 and B2 have 3 O at 1.37 to 1.38 Å. O1 and O2 have 1 B at 1.38 Å and 2 Fe at 2.04 to 2.06 Å. O3 has 1 B at 1.37 Å, 1 Fe at 1.99 Å (B–O–Fe 132°) and 1 Gd at 2.39 Å. The shortest Fe–Fe distance is 3.22 Å and Gd–Fe 3.80 Å.", "Formation energy: −2.474 eV per atom, from ferromagnetic hcp Gd (space group P6_3/mmc), ferromagnetic bcc Fe (space group Im-3m), α-rhombohedral B (space group R-3m) and O₂ molecules.", "Magnetism: antiferromagnetic, with no net moment. Fe spins are opposed in all of the Fe–Fe pairs at 3.22 Å and in all at 4.41 Å. Gd spins are opposed in all of the Gd–Gd pairs at 6.11 Å and in none at 7.55 Å. The moments within atomic spheres, whose radii are about 0.4 of each atom's shortest bond and so grow with it, are Gd ±6.95, Fe ±4.02, O3 ±0.07 μB.", "This is the lowest state found from ten collinear starts. On the structure relaxed from parallel spins, rougher runs with fewer k-points give the states these energies in meV per Gd or Fe atom, by the share of pairs that are opposed: this order (all of Fe–Fe at 3.22 Å, all at 4.41 Å and none of Fe–Gd at 3.80 Å), −23; all of Fe–Fe at 3.22 Å, all at 4.41 Å and all of Fe–Gd at 3.80 Å, −21; 1/3 of Fe–Fe at 3.22 Å, 1/3 at 4.41 Å and 2/3 of Fe–Gd at 3.80 Å, −18.2; parallel, 0; Fe opposed to Gd (none of Fe–Fe at 3.22 Å, none at 4.41 Å and all of Fe–Gd at 3.80 Å), +1.9. With each relaxed and with the full k-points, this state lies 19.2 meV per Gd or Fe atom below parallel spins. The list leaves out further states, from −17.5 up.", "Band gap (LAK): 2.23 eV, indirect. The least direct gap is 2.26 eV. That is in the zone of the magnetic cell, which is twice as large as the crystal's primitive cell and folds its bands."]}, "run_times": {"this_calculation": ["VASP, LAK single point, 9 runs (spin-polarised, light settings): from 6.8 min (20 atoms, 3×3×3 k-mesh) to 34 min (40 atoms, 16 k-points) on 4 vCPUs, summing to 2.1 h.", "VASP, LAK single point, 8 runs (spin-polarised): from 12 min (20 atoms, 100 k-points) to 69 min (40 atoms, 50 k-points) on 16 vCPUs, summing to 3.6 h.", "The learned potential PET-OMat, finite-difference Hessian to precondition DFT's relaxation, 2 runs: 10 s (40 atoms) and 11 s (20 atoms) on 4 vCPUs (AMD EPYC).", "VASP, LAK relaxation, 3 runs (3×3×3 k-mesh, spin-polarised): from 11 min (20 atoms, 4 steps) to 67 min (40 atoms, 3 steps) on 16 vCPUs, summing to 2.3 h.", "VASP, LAK single point with band energies (40 atoms, 50 k-points, bands at 82 k-points, spin-polarised): 2.2 h on 16 vCPUs (AMD EPYC).", "Together these used 138 vCPU-hours."]}}